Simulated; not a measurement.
{"formula": "HAsTeO5", "space_group": "P2_1/c", "property": "band gap", "method": {"name": "HSE06, without phonons or spin–orbit coupling, but for the values that name the coupling", "program": "dft", "known_error": "In our tests on crystals other than halides to which it gave 4 to 6 eV, HSE06 missed 14 measured band gaps by 0.4 eV on average, nearly always too narrow, and 28 edges of absorption by as much, either way."}, "notes": ["HSE06's band edges were sought on its k-mesh, at points where the ground state's bands lie at or near their edges, and where its own levels pointed to a narrower gap. So a place that symmetry doesn't fix is usually taken from those bands, and is only rough.", "The change that spin–orbit coupling makes to the gap is from HSE06 made self-consistent with it.", "Coordinates of k are in the reciprocal axes of the conventional cell."], "values": {"band_gap_eV": 4.63, "gap_type": "indirect", "valence_top_at": "near k = (0.37, 0.37, 0.39)", "conduction_bottom_at": "zone-boundary point k = (0.5, 0, 0)", "least_direct_gap_eV": 4.78, "least_direct_gap_at": "near k = (0.4, 0, −0.11)", "band_gap_with_spin_orbit_eV": 4.58, "least_direct_gap_with_spin_orbit_eV": 4.74}, "structure": {"cell": {"a": 7.259, "b": 5.995, "c": 9.368, "beta": 102.77}, "sites": [["H", "4e", 0.0668, 0.1684, 0.1715], ["As", "4e", 0.1988, 0.132, 0.4137], ["Te", "4e", 0.3776, 0.6246, 0.5895], ["O", "4e", 0.0205, 0.1292, 0.26], ["O", "4e", 0.1747, 0.148, 0.0203], ["O", "4e", 0.1865, 0.6052, 0.0055], ["O", "4e", 0.4058, 0.1451, 0.3553], ["O", "4e", 0.4188, 0.616, 0.3942]], "relaxed_in": "r²SCAN+rVV10", "starting_structure": "a calculated one from the Materials Project"}, "ground_state": {"method": "r²SCAN+rVV10", "program": "dft", "energy_above_hull_meV_per_atom": 6, "band_gap_eV": 3.74, "band_gap_with_spin_orbit_eV": 3.7, "magnetic_order": "none"}, "notes_on_the_results": {"notes": ["The remaining notes are on the crystal's structure and ground state.", "The crystal lies 6 meV per atom above another structure of this formula, one from the Materials Project in space group P2_1/c too, whose strongest bonds, judged by their lengths, form layers."]}, "run_times": {"this_property": ["HSE06 single point with band energies, 2 runs (32 atoms): 33 s (18 k-points, bands at 8 k-points) and 35 s (12 k-points, bands at 3 k-points) on 16 vCPUs (AMD EPYC).", "HSE06+SOC single point with band energies (32 atoms, 12 k-points, bands at 3 k-points): 1.9 min on 32 vCPUs (AMD EPYC).", "Together these used 81 vCPU-minutes."]}}